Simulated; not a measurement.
{"material": "amorphous Si₀.₉Hf₀.₁O₂ on monolayer MoTe₂", "family": "amorphous insulators on monolayer channels", "design": {"channel": "MoTe2", "host": "Si", "guest": "Hf", "share": 0.1, "nitrogen": 0}, "what": "one periodic stack of amorphous Si₀.₉Hf₀.₁O₂ and monolayer MoTe₂, with two interfaces", "formula": "Hf5Mo12H8O108Si47Te24", "method": "A stack is periodic, with one perfect trigonal prismatic sheet of 12 formula units between the two faces of a film of the insulator. The film was melted and quenched alone by the learned potential PET-MAD, with every mass set to 25 u, and four hydrogens on each face, which extra anions balance (two H₂O in an oxide). Restraints kept it within 21 Å, the anions apart, and each hydrogen on an anion near its face. That potential, with D3's dispersion, laid the sheet on the film and set the stack's height. Then r²SCAN+rVV10 relaxed its atoms for up to about eight steps at Γ, and r²SCAN at one other k-point lined up the sheet and the film's middle by the potentials at their atoms. The insulator's edges are medians over 6 cells of the glass alone, which PET-MAD quenched and r²SCAN relaxed. They are from PBE0 with 1/ε∞ of exact exchange, in one snapshot of PET-MAD's zero-point and 300 K vibrations. The sheet is cut from the 2H crystal, as r²SCAN+rVV10 relaxes that. Its edges are the free sheet's in HSE06, each moved as spin–orbit coupling moves r²SCAN's. The code is our DFT code, but for the crystal, the spin–orbit shifts and the glass's ε∞, which are VASP's.", "check_against_measurements": {"summary": "This method failed its check, against 20 barriers for holes by photoemission on MoS₂ and WS₂ of one or more layers. A change of insulator was 1.31 eV off (root mean square), where 0.5 was allowed and predicting no change gives 1.28. The values were 1.0 eV off, and the worst, one each of TiO₂ and ZnO, 2.5 eV. Three changes of channel on silica were 0.95 eV off, against 0.57. Six conduction edges by internal photoemission were from 0.4 eV too low to 1.4 eV too high. These figures are from before hydrogen was tethered to the anions in the melt. The channel's gap, which the barrier for electrons subtracts, is unchecked, as are the density, the permittivity and the bonds.", "properties": {}}, "caveats": ["The barriers rest on the dipoles of the film's faces, which the potential and the assumed amount of hydrogen set, and the standard errors leave that out. The potential feels no long-range field, and nothing keeps a film unpolarised. So a stack's barriers are for the film's middle, between faces whose own can differ by 2 eV. An insulator that is grown on a sheet may meet it quite differently, and its screening of the sheet's gap isn't included.", "A stack has a gap if r²SCAN gives it over 0.3 eV at its one k-point. The others are averaged in, and the mean is unsound if they are the majority.", "By our own rule, a cell is partly crystallised if its cations' strongest Bragg peak is over half a perfect crystal's. Glassy ones have 0.15 to 0.4 of it, and some lie between.", "The hybrid's gaps of these glasses can miss those of real films by about 2 eV either way. Silica's is 9.9 eV against a measured 8.9 (Afanas'ev and Stesmans, 2000).", "The quick quench leaves defects in some films, such as molecules of water, or silicon with under four anions."], "against_photoemission": "This very pair wasn't compared. In the check's SiO₂ on multilayer MoTe₂, the insulator's conduction edge over the channel's valence edge is 0.28 eV below one group's measured value. This design may miss by another amount.", "this_stack": {"electron_barrier_ev": 2.982, "hole_barrier_ev": 4.776, "r2scan_gap_at_one_k_point_ev": 1.516}, "mean_of_all_stacks": {"electron_barrier_ev": 2.294, "hole_barrier_ev": 5.465, "percent_with_a_gap": 100.0}, "partly_crystallised": false, "strongest_bragg_peak_of_the_cations": 0.168, "closest_pair_across_without_hydrogen": {"atoms": "Te–O", "angstrom": 3.04}, "hydrogens_on_no_anion": 0, "quench_ps": 13.8, "structure_from_learned_potential": {"lattice_angstrom": [[12.271, 0.0, 0.0], [-6.135, 10.627, 0.0], [0.0, 0.0, 28.465]], "sites_fractional": [["Mo", 0.1528, 0.6489, 0.0742], ["Te", 0.8189, 0.3145, 0.0102], ["Te", 0.8188, 0.317, 0.1371], ["Mo", 0.3197, 0.9838, 0.0744], ["Te", 0.9866, 0.6496, 0.0107], ["Te", 0.9831, 0.645, 0.1354], ["Mo", 0.1525, 0.1501, 0.0742], ["Te", 0.8193, 0.8161, 0.0115], ["Te", 0.8198, 0.8157, 0.1374], ["Mo", 0.3194, 0.4832, 0.0745], ["Te", 0.985, 0.1489, 0.0113], ["Te", 0.9859, 0.1503, 0.1373], ["Mo", 0.4856, 0.8167, 0.075], ["Te", 0.1529, 0.4826, 0.0111], ["Te", 0.1525, 0.4828, 0.1376], ["Mo", 0.4856, 0.3162, 0.0737], ["Te", 0.1531, 0.9833, 0.0109], ["Te", 0.1535, 0.9841, 0.1369], ["Mo", 0.6521, 0.6498, 0.0743], ["Te", 0.3185, 0.3164, 0.011], ["Te", 0.3199, 0.3163, 0.1373], ["Mo", 0.819, 0.9828, 0.0747], ["Te", 0.4855, 0.6507, 0.0114], ["Te", 0.4861, 0.6496, 0.1377], ["Mo", 0.6526, 0.1501, 0.0742], ["Te", 0.3185, 0.8164, 0.0122], ["Te", 0.3184, 0.8164, 0.1378], ["Mo", 0.8174, 0.4809, 0.0727], ["Te", 0.486, 0.1491, 0.0109], ["Te", 0.4865, 0.1511, 0.1371], ["Mo", 0.9865, 0.8165, 0.0739], ["Te", 0.6511, 0.4832, 0.0103], ["Te", 0.6527, 0.4824, 0.1365], ["Mo", 0.9856, 0.3165, 0.0742], ["Te", 0.6518, 0.9825, 0.0117], ["Te", 0.6528, 0.9842, 0.1379], ["O", 0.4825, 0.8345, 0.5742], ["Si", 0.1534, 0.6889, 0.3954], ["O", 0.4763, 0.8231, 0.7455], ["O", 0.5631, 0.9881, 0.677], ["O", 0.1154, 0.6998, 0.5422], ["O", 0.6616, 0.0433, 0.7682], ["O", 0.8098, 0.5244, 0.6209], ["O", 0.7665, 0.1035, 0.853], ["Si", 0.4294, 0.5271, 0.49], ["O", 0.3658, 0.0109, 0.4355], ["Si", 0.0706, 0.0745, 0.3593], ["Si", 0.4731, 0.1288, 0.2813], ["O", 0.0508, 0.7158, 0.8005], ["O", 0.0432, 0.3919, 0.2957], ["O", 0.0619, 0.7061, 0.7051], ["Si", 0.8977, 0.7814, 0.3471], ["O", 0.2504, 0.7439, 0.4388], ["O", 0.7974, 0.4769, 0.3647], ["Si", 0.7971, 0.6668, 0.7189], ["O", 0.362, 0.132, 0.2514], ["O", 0.1001, 0.381, 0.7148], ["Si", 0.8108, 0.8907, 0.7641], ["O", 0.0718, 0.6091, 0.2753], ["O", 0.6837, 0.5784, 0.6838], ["O", 0.6713, 0.5518, 0.2768], ["O", 0.2225, 0.9506, 0.8173], ["O", 0.9736, 0.0571, 0.6744], ["Si", 0.7931, 0.2476, 0.6966], ["O", 0.2661, 0.2799, 0.8078], ["Si", 0.0269, 0.0247, 0.5286], ["Si", 0.65, 0.0866, 0.821], ["Si", 0.2009, 0.8099, 0.8067], ["O", 0.7179, 0.0103, 0.3829], ["Si", 0.8725, 0.1178, 0.4762], ["Si", 0.3586, 0.8836, 0.4589], ["O", 0.1613, 0.147, 0.4052], ["Si", 0.5141, 0.7317, 0.554], ["Si", 0.0721, 0.7415, 0.2751], ["O", 0.4218, 0.1749, 0.8353], ["O", 0.1644, 0.1731, 0.7353], ["O", 0.2215, 0.8475, 0.2754], ["O", 0.825, 0.3345, 0.5776], ["O", 0.77, 0.5039, 0.4532], ["O", 0.2839, 0.5278, 0.6573], ["O", 0.9427, 0.0372, 0.4859], ["O", 0.4555, 0.5243, 0.4353], ["O", 0.0174, 0.4607, 0.5217], ["O", 0.3209, 0.7659, 0.6732], ["Si", 0.0581, 0.0375, 0.7128], ["O", 0.1997, 0.1395, 0.325], ["Si", 0.6378, 0.6422, 0.3082], ["O", 0.5385, 0.5158, 0.5175], ["Si", 0.8183, 0.0064, 0.8599], ["O", 0.0862, 0.8242, 0.6203], ["O", 0.3291, 0.4145, 0.7269], ["O", 0.9705, 0.994, 0.7634], ["O", 0.3306, 0.8953, 0.5123], ["O", 0.8679, 0.3763, 0.6679], ["O", 0.258, 0.7959, 0.7587], ["O", 0.8659, 0.269, 0.7464], ["O", 0.7732, 0.7675, 0.3203], ["O", 0.4019, 0.8017, 0.316], ["Si", 0.5342, 0.4094, 0.5521], ["O", 0.8493, 0.6995, 0.3947], ["O", 0.64, 0.2125, 0.8168], ["Si", 0.4046, 0.6704, 0.3116], ["O", 0.8476, 0.5851, 0.7473], ["O", 0.2331, 0.5766, 0.5708], ["O", 0.2738, 0.5776, 0.2836], ["O", 0.4423, 0.8249, 0.916], ["Hf", 0.7124, 0.4261, 0.3051], ["Si", 0.4791, 0.1472, 0.4194], ["O", 0.7536, 0.9285, 0.9078], ["Si", 0.3005, 0.0513, 0.8585], ["Hf", 0.0817, 0.1771, 0.8071], ["O", 0.8412, 0.2313, 0.3412], ["O", 0.7628, 0.9356, 0.7199], ["O", 0.3429, 0.3663, 0.3657], ["Si", 0.6278, 0.0144, 0.4258], ["Si", 0.8922, 0.2997, 0.2907], ["O", 0.149, 0.5802, 0.36], ["O", 0.3378, 0.9669, 0.6035], ["Si", 0.2492, 0.4789, 0.7093], ["O", 0.1339, 0.1702, 0.5423], ["O", 0.2941, 0.4027, 0.5026], ["O", 0.4047, 0.1944, 0.384], ["O", 0.2823, 0.5978, 0.7426], ["Si", 0.8583, 0.5752, 0.4083], ["O", 0.3901, 0.2908, 0.5522], ["O", 0.8225, 0.3751, 0.274], ["Si", 0.6858, 0.3681, 0.4795], ["Si", 0.0084, 0.3743, 0.7571], ["Hf", 0.1936, 0.8789, 0.5576], ["Si", 0.1349, 0.5402, 0.3046], ["Si", 0.2628, 0.3025, 0.5461], ["Si", 0.8791, 0.4425, 0.6183], ["O", 0.6401, 0.381, 0.5315], ["O", 0.1203, 0.9543, 0.6999], ["O", 0.0268, 0.533, 0.6098], ["O", 0.5204, 0.9723, 0.8433], ["O", 0.0094, 0.6288, 0.4139], ["Hf", 0.4318, 0.8959, 0.6281], ["O", 0.2135, 0.8149, 0.3617], ["O", 0.0003, 0.9242, 0.3594], ["Si", 0.0496, 0.8122, 0.6735], ["O", 0.0158, 0.5087, 0.7635], ["O", 0.0457, 0.3119, 0.8009], ["Si", 0.3163, 0.8701, 0.3196], ["O", 0.9715, 0.7277, 0.3152], ["Si", 0.1008, 0.5711, 0.5597], ["O", 0.6665, 0.8003, 0.5493], ["O", 0.7676, 0.7443, 0.7587], ["O", 0.77, 0.9096, 0.8155], ["Si", 0.3309, 0.7418, 0.7281], ["O", 0.7657, 0.71, 0.6043], ["Si", 0.8228, 0.0151, 0.6716], ["Si", 0.7798, 0.8426, 0.5869], ["O", 0.9195, 0.1884, 0.4252], ["O", 0.5525, 0.0971, 0.243], ["O", 0.5552, 0.271, 0.453], ["O", 0.4544, 0.614, 0.5919], ["O", 0.4514, 0.03, 0.7477], ["O", 0.354, 0.988, 0.896], ["O", 0.4477, 0.6635, 0.5042], ["O", 0.2747, 0.783, 0.8491], ["O", 0.2536, 0.3751, 0.5921], ["O", 0.7556, 0.9188, 0.6292], ["Si", 0.3085, 0.2902, 0.7528], ["O", 0.2098, 0.099, 0.8814], ["O", 0.0169, 0.7721, 0.2281], ["O", 0.719, 0.0418, 0.4715], ["O", 0.5342, 0.6816, 0.2887], ["O", 0.908, 0.2154, 0.5195], ["O", 0.4213, 0.2667, 0.742], ["O", 0.7819, 0.315, 0.4863], ["Si", 0.8585, 0.1332, 0.3741], ["Si", 0.4399, 0.5111, 0.3802], ["Hf", 0.5391, 0.2075, 0.7588], ["O", 0.8579, 0.192, 0.2501], ["O", 0.595, 0.1214, 0.4063], ["O", 0.8077, 0.1383, 0.6696], ["O", 0.5752, 0.556, 0.3553], ["O", 0.9039, 0.7757, 0.6859], ["O", 0.9606, 0.1067, 0.3466], ["O", 0.1044, 0.9523, 0.5216], ["O", 0.5625, 0.2625, 0.3066], ["Si", 0.8834, 0.3321, 0.5264], ["O", 0.3929, 0.6059, 0.3623], ["Si", 0.5417, 0.9711, 0.7327], ["O", 0.5776, 0.4657, 0.6046], ["O", 0.9184, 0.943, 0.568], ["O", 0.4142, 0.0189, 0.3216], ["Si", 0.2899, 0.2175, 0.3719], ["Si", 0.9958, 0.6273, 0.7531], ["Si", 0.709, 0.5716, 0.6272], ["O", 0.4935, 0.8954, 0.4412], ["Si", 0.3052, 0.5225, 0.6022], ["Si", 0.3996, 0.8898, 0.8761], ["O", 0.6586, 0.2363, 0.7088], ["O", 0.9706, 0.0811, 0.8603], ["H", 0.636, 0.114, 0.2507], ["H", 0.08, 0.8422, 0.2103], ["H", 0.294, 0.128, 0.2701], ["H", 0.8875, 0.1341, 0.2562], ["H", 0.137, 0.0391, 0.8989], ["H", 0.5017, 0.1947, 0.8499], ["H", 0.5297, 0.847, 0.9144], ["H", 0.7883, 0.8826, 0.9231]]}, "structure_after_r2scan": {"lattice_angstrom": [[12.271, 0.0, 0.0], [-6.135, 10.627, 0.0], [0.0, 0.0, 28.465]], "sites_fractional": [["Mo", 0.0854, 0.5697, 0.0776], ["Te", 0.7524, 0.2317, 0.013], ["Te", 0.7524, 0.2345, 0.1414], ["Mo", 0.2585, 0.8996, 0.0765], ["Te", 0.9192, 0.5653, 0.013], ["Te", 0.9151, 0.5624, 0.1401], ["Mo", 0.0879, 0.0749, 0.0768], ["Te", 0.7526, 0.7337, 0.0133], ["Te", 0.7542, 0.7324, 0.1418], ["Mo", 0.257, 0.4002, 0.0776], ["Te", 0.9203, 0.0684, 0.014], ["Te", 0.9213, 0.0684, 0.1414], ["Mo", 0.4146, 0.7288, 0.0781], ["Te", 0.0861, 0.4, 0.0158], ["Te", 0.0863, 0.4004, 0.1398], ["Mo", 0.4143, 0.2289, 0.0771], ["Te", 0.0868, 0.9014, 0.0152], ["Te", 0.0877, 0.9032, 0.1358], ["Mo", 0.5867, 0.5712, 0.0775], ["Te", 0.2537, 0.2354, 0.0128], ["Te", 0.2537, 0.2345, 0.1416], ["Mo", 0.7593, 0.8998, 0.0781], ["Te", 0.4197, 0.5678, 0.014], ["Te", 0.4198, 0.5665, 0.1418], ["Mo", 0.5866, 0.0715, 0.0778], ["Te", 0.2516, 0.7306, 0.0136], ["Te", 0.2517, 0.7335, 0.1417], ["Mo", 0.7542, 0.3977, 0.0762], ["Te", 0.4211, 0.0675, 0.0134], ["Te", 0.4183, 0.0658, 0.1411], ["Mo", 0.9141, 0.728, 0.0766], ["Te", 0.5844, 0.3999, 0.0152], ["Te", 0.5854, 0.3986, 0.139], ["Mo", 0.9154, 0.2304, 0.0777], ["Te", 0.5879, 0.8995, 0.0179], ["Te", 0.5871, 0.9006, 0.1398], ["O", 0.4991, 0.8574, 0.5717], ["Si", 0.1707, 0.6949, 0.3976], ["O", 0.4915, 0.8435, 0.7438], ["O", 0.583, 0.0087, 0.6755], ["O", 0.1237, 0.7208, 0.5388], ["O", 0.671, 0.0625, 0.7684], ["O", 0.8254, 0.5422, 0.6239], ["O", 0.7806, 0.1339, 0.8506], ["Si", 0.4518, 0.5473, 0.4896], ["O", 0.3762, 0.024, 0.4359], ["Si", 0.0824, 0.0885, 0.3613], ["Si", 0.4883, 0.1392, 0.2842], ["O", 0.0666, 0.7398, 0.7971], ["O", 0.0592, 0.3939, 0.3029], ["O", 0.0736, 0.7181, 0.7028], ["Si", 0.9157, 0.7943, 0.3472], ["O", 0.2623, 0.7576, 0.4423], ["O", 0.8145, 0.4896, 0.3638], ["Si", 0.8129, 0.6887, 0.7199], ["O", 0.3785, 0.1491, 0.2563], ["O", 0.1097, 0.3963, 0.7145], ["Si", 0.831, 0.9149, 0.7658], ["O", 0.0927, 0.6133, 0.2863], ["O", 0.6983, 0.6014, 0.6849], ["O", 0.6907, 0.5607, 0.2755], ["O", 0.2376, 0.9796, 0.805], ["O", 0.9934, 0.0744, 0.6751], ["Si", 0.8134, 0.2678, 0.6952], ["O", 0.295, 0.3303, 0.7993], ["Si", 0.041, 0.0443, 0.5281], ["Si", 0.6618, 0.1152, 0.8199], ["Si", 0.2166, 0.8364, 0.8011], ["O", 0.7279, 0.0214, 0.3854], ["Si", 0.8836, 0.1352, 0.4772], ["Si", 0.3705, 0.8985, 0.4603], ["O", 0.1734, 0.1601, 0.4074], ["Si", 0.5286, 0.7513, 0.5535], ["Si", 0.0885, 0.7405, 0.2766], ["O", 0.4333, 0.2065, 0.8235], ["O", 0.1855, 0.1893, 0.7355], ["O", 0.2351, 0.8541, 0.2752], ["O", 0.8379, 0.3532, 0.5781], ["O", 0.784, 0.5154, 0.4526], ["O", 0.267, 0.5445, 0.6504], ["O", 0.9552, 0.0554, 0.486], ["O", 0.4905, 0.5446, 0.4364], ["O", 0.0208, 0.4792, 0.5182], ["O", 0.3422, 0.7887, 0.6698], ["Si", 0.0772, 0.054, 0.7137], ["O", 0.2103, 0.1586, 0.3268], ["Si", 0.6561, 0.6495, 0.3071], ["O", 0.5556, 0.5382, 0.5215], ["Si", 0.836, 0.0398, 0.8593], ["O", 0.0983, 0.842, 0.6196], ["O", 0.3385, 0.4295, 0.7114], ["O", 0.9912, 0.0139, 0.7643], ["O", 0.3452, 0.9152, 0.5138], ["O", 0.8943, 0.3982, 0.6676], ["O", 0.2716, 0.8102, 0.7549], ["O", 0.8787, 0.287, 0.7464], ["O", 0.7896, 0.776, 0.3203], ["O", 0.4185, 0.8089, 0.3131], ["Si", 0.5494, 0.4274, 0.5538], ["O", 0.8689, 0.7126, 0.395], ["O", 0.6525, 0.2407, 0.8112], ["Si", 0.4253, 0.6794, 0.3125], ["O", 0.8611, 0.6032, 0.747], ["O", 0.2425, 0.5946, 0.5622], ["O", 0.2909, 0.5754, 0.2895], ["O", 0.4286, 0.872, 0.9218], ["Hf", 0.7304, 0.4347, 0.3041], ["Si", 0.4892, 0.1604, 0.4196], ["O", 0.7708, 0.9655, 0.9075], ["Si", 0.3084, 0.0846, 0.8452], ["Hf", 0.1122, 0.2043, 0.8069], ["O", 0.8459, 0.2377, 0.3411], ["O", 0.7835, 0.9606, 0.7215], ["O", 0.3567, 0.3832, 0.3699], ["Si", 0.639, 0.0283, 0.4278], ["Si", 0.9095, 0.3089, 0.2918], ["O", 0.1735, 0.5814, 0.3679], ["O", 0.3501, 0.9864, 0.604], ["Si", 0.2546, 0.4957, 0.7026], ["O", 0.1491, 0.1905, 0.5406], ["O", 0.3151, 0.4209, 0.4997], ["O", 0.414, 0.2057, 0.3838], ["O", 0.3007, 0.6153, 0.737], ["Si", 0.8745, 0.5861, 0.4077], ["O", 0.4047, 0.3096, 0.5532], ["O", 0.844, 0.3875, 0.274], ["Si", 0.6952, 0.3812, 0.4791], ["Si", 0.0217, 0.3909, 0.758], ["Hf", 0.2062, 0.8983, 0.5575], ["Si", 0.155, 0.5409, 0.3124], ["Si", 0.2789, 0.3224, 0.5441], ["Si", 0.8969, 0.4628, 0.6183], ["O", 0.6523, 0.3977, 0.5313], ["O", 0.138, 0.9695, 0.7003], ["O", 0.0421, 0.5551, 0.6061], ["O", 0.5322, 0.0098, 0.8456], ["O", 0.0246, 0.6362, 0.4138], ["Hf", 0.4521, 0.9218, 0.626], ["O", 0.2319, 0.8153, 0.3615], ["O", 0.0146, 0.9384, 0.3603], ["Si", 0.0643, 0.8286, 0.6731], ["O", 0.0302, 0.5266, 0.7642], ["O", 0.0614, 0.3298, 0.8008], ["Si", 0.3319, 0.876, 0.3185], ["O", 0.9933, 0.7469, 0.315], ["Si", 0.1096, 0.5911, 0.5549], ["O", 0.681, 0.8169, 0.551], ["O", 0.7865, 0.7677, 0.76], ["O", 0.7893, 0.9372, 0.8163], ["Si", 0.3484, 0.7602, 0.7246], ["O", 0.7829, 0.7271, 0.6044], ["Si", 0.8431, 0.0346, 0.6723], ["Si", 0.7961, 0.8599, 0.5876], ["O", 0.9274, 0.2059, 0.4262], ["O", 0.5638, 0.1086, 0.244], ["O", 0.5635, 0.2858, 0.4529], ["O", 0.4608, 0.6354, 0.5921], ["O", 0.4652, 0.0518, 0.7435], ["O", 0.352, 0.03, 0.8882], ["O", 0.4665, 0.6828, 0.5033], ["O", 0.2888, 0.821, 0.8463], ["O", 0.266, 0.397, 0.5887], ["O", 0.7741, 0.9348, 0.6309], ["Si", 0.3292, 0.3206, 0.745], ["O", 0.2085, 0.1334, 0.8598], ["O", 0.0241, 0.7292, 0.2263], ["O", 0.7299, 0.0565, 0.4738], ["O", 0.5517, 0.6879, 0.2881], ["O", 0.9206, 0.2333, 0.5206], ["O", 0.4425, 0.2968, 0.7342], ["O", 0.7855, 0.3218, 0.4871], ["Si", 0.867, 0.1451, 0.3754], ["Si", 0.4642, 0.5271, 0.3816], ["Hf", 0.5541, 0.2308, 0.7523], ["O", 0.8816, 0.2058, 0.2506], ["O", 0.6064, 0.1352, 0.4082], ["O", 0.8296, 0.1586, 0.6687], ["O", 0.593, 0.5609, 0.3538], ["O", 0.9202, 0.7958, 0.6866], ["O", 0.9707, 0.1185, 0.3498], ["O", 0.1198, 0.9732, 0.5212], ["O", 0.5828, 0.2707, 0.3104], ["Si", 0.8914, 0.3475, 0.5263], ["O", 0.4252, 0.6293, 0.3653], ["Si", 0.5563, 0.9917, 0.7311], ["O", 0.5938, 0.4821, 0.6064], ["O", 0.9335, 0.9617, 0.5678], ["O", 0.4278, 0.0251, 0.3231], ["Si", 0.3011, 0.2333, 0.3737], ["Si", 0.0094, 0.6438, 0.7519], ["Si", 0.7247, 0.59, 0.6287], ["O", 0.5048, 0.9095, 0.4432], ["Si", 0.3095, 0.5431, 0.5976], ["Si", 0.405, 0.932, 0.8758], ["O", 0.6771, 0.2552, 0.7039], ["O", 0.988, 0.1148, 0.8586], ["H", 0.647, 0.1229, 0.2504], ["H", 0.0471, 0.8073, 0.21], ["H", 0.3098, 0.1444, 0.2747], ["H", 0.9204, 0.1547, 0.2533], ["H", 0.1446, 0.087, 0.8833], ["H", 0.51, 0.2299, 0.8413], ["H", 0.5138, 0.8966, 0.931], ["H", 0.7879, 0.9021, 0.9192]]}, "definitions": "The barrier for holes is the channel's valence edge less the insulator's, and that for electrons is the insulator's conduction edge less the channel's. By our own rule, the glass's valence edge passes over one filled level for every 20 anions, which in oxides usually puts it 0.2 to 0.7 eV under the highest, and with nitrogen can put it further. Its conduction edge passes over up to as many empty levels that are spread over fewer than ten atoms.", "run_times": ["r²SCAN and HSE06 on the channel in our DFT code, 2 runs (3 to 12 atoms): 17 to 235 s each on 16 vCPUs (AMD EPYC, Intel Xeon).", "melt, quench and vibrations of the glass with PET-MAD, 6 runs (114 atoms): 2,569 to 2,647 s each on 4 vCPUs (AMD EPYC).", "r²SCAN relaxation of the glass in our DFT code, 6 runs (114 atoms): 123 to 323 s each on 16 vCPUs (AMD EPYC, Intel Xeon).", "levels of the glass in our DFT code, once with HSE06 and twice with dielectric-dependent PBE0, 6 runs (114 atoms): 223 to 369 s each on 16 vCPUs (AMD EPYC, Intel Xeon).", "melt and quench of the film with PET-MAD, 16 runs (168 atoms): 1,228 to 3,355 s each on 4 vCPUs (AMD EPYC, Intel Xeon).", "relaxation of the sheet on the film with PET-MAD and D3, 16 runs (204 atoms): 530 to 1,029 s each on 4 vCPUs (AMD EPYC, Intel Xeon).", "r²SCAN+rVV10 relaxation of the stack in our DFT code, 16 runs (204 atoms): 97 to 325 s each on 16 vCPUs (AMD EPYC, Intel Xeon)."]}